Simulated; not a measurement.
{"formula": "Ag3NbSe2S2", "space_group": "Cmm2", "property": "relaxed structure and formation energy", "method": {"name": "r²SCAN+rVV10", "program": "dft", "known_error": "On compounds with a large volume per atom in our tests, it missed measured formation enthalpies by 0.06 eV per atom and volumes by 1.7% on average. Its competing phases and elements may have used any of our builds. Put on one zero, their energies agreed within 0.13 meV per atom in nine of ten, but about one magnetic run in fifty ended in another state."}, "notes": ["A learned potential took the relaxation's first steps, and DFT finished it. No distortion of lower symmetry was looked for, except any that an order of spins or orbitals brings, so the crystal may be unstable against one.", "The hull is built from a list of measured and predicted phases of these elements, in the same method. Most of those were relaxed by a learned potential and then loosely by DFT, which in a few left the potential's cell as it was.", "In our tests the cohesive energies of 22 transition metals missed by 0.4 eV per atom on average, and a compound carries its elements' errors in proportion.", "A label such as Ag1 counts that element's sites, in the structure's order.", "The formation energy is relative to fcc Ag, bcc Nb, trigonal Se and orthorhombic S₈.", "Our list of phases has no other structure of this formula, so none was compared.", "r²SCAN+rVV10 puts Cu's and Ag's filled d levels too high, so such a compound's gap is typically 0.6 to 1.1 eV too narrow, and can close."], "values": {"formation_energy_eV_per_atom": -0.475, "energy_above_hull_meV_per_atom": 60, "cohesive_energy_eV_per_atom": 3.95, "band_gap_eV": 1.65, "gap_is_direct": false, "least_direct_gap_eV": 2.03, "density_g_per_cm3": 4.79, "volume_Å3_per_atom": 27.69, "magnetic_order": "none", "dimensions_of_bonding": 3, "is_polar": true, "nearest_neighbours_Å": {"Nb–S": 2.33, "Nb–Se": 2.49, "Ag–S": 2.5}, "neighbours": {"Ag1": "2 S at 2.52 Å, 2 Se at 2.60 Å and 2 Nb at 3.02 and 3.03 Å [AgS₂Se₂ tetrahedron, angles 98 to 114°]", "Ag2": "2 S at 2.50 Å, 2 Se at 2.62 Å and 2 Nb at 3.03 Å [AgS₂Se₂ tetrahedron, angles 101 to 115°]", "Nb": "2 S at 2.33 Å, 2 Se at 2.49 Å and 6 Ag (1 at 3.02 and 5 at 3.03 Å) [NbS₂Se₂ tetrahedron]", "Se": "1 Nb at 2.49 Å and 3 Ag (1 at 2.60 and 2 at 2.62 Å)", "S": "1 Nb at 2.33 Å and 3 Ag (2 at 2.50 and 1 at 2.52 Å)"}, "lowest_mixture_of_other_formulas": [{"formula": "Ag2Se", "space_group": "P2_12_12_1", "share_of_atoms": 0.417, "formation_energy_eV_per_atom": -0.125, "structure_is_from": "the Materials Project"}, {"formula": "AgNb3S6", "space_group": "P6_3/mcm", "share_of_atoms": 0.417, "formation_energy_eV_per_atom": -1.124, "structure_is_by_analogy": true}, {"formula": "AgSe2", "space_group": "Pa-3", "share_of_atoms": 0.167, "formation_energy_eV_per_atom": -0.088, "structure_is_by_analogy": true}], "energy_above_that_mixture_meV_per_atom": 60}, "structure": {"cell": {"a": 8.347, "b": 8.773, "c": 6.051}, "sites": [["Ag", "2a", 0, 0, 0], ["Ag", "4c", 0.25, 0.25, 0.4981], ["Nb", "2a", 0, 0, 0.4995], ["Se", "4d", 0.2452, 0, 0.7348], ["S", "4e", 0, 0.2163, 0.2748]], "relaxed_in": "r²SCAN+rVV10", "before_relaxation": {"source": "a calculated one from the Open Quantum Materials Database", "space_group": "Cmm2", "cell": {"a": 8.556, "b": 8.883, "c": 6.168}, "sites": [["Ag", "2a", 0, 0, 0], ["Ag", "4c", 0.25, 0.25, 0.4937], ["Nb", "2a", 0, 0, 0.4982], ["Se", "4d", 0.2399, 0, 0.7309], ["S", "4e", 0, 0.2152, 0.2769]]}}, "notes_on_the_results": {"notes": ["Through its 2 Se and 2 S, each Ag shares edges with 2 Nb, and corners with 8 Ag (Ag–S/Se–Ag 110 to 116°). Through its 2 Se and 2 S, Nb shares edges with 6 Ag.", "No moments survive from a start with parallel spins.", "The band gap is indirect, from the zone-boundary point k = (0, 1, 0.5) to the zone-boundary point k = (0, 0, 0.5). The least direct gap lies at a point near k = (0, 1, 0.28). Here k is in the reciprocal axes of the conventional cell."]}, "run_times": {"relaxation_and_ground_state": ["The learned potential PET-MAD, first guess at the structure, which DFT may not use (8 atoms): 12 s on 4 vCPUs (AMD EPYC).", "r²SCAN+rVV10 single point, 2 runs (8 atoms): 16 s (36 k-points, spin-polarised) and 18 s (180 k-points) on 4 vCPUs (AMD EPYC).", "r²SCAN+rVV10 relaxation (8 atoms, 36 k-points, 7 steps): 26 s on 4 vCPUs (AMD EPYC).", "r²SCAN+rVV10 single point with band energies, 3 runs (8 atoms, 48 k-points): from 12 s (bands at 14 k-points) to 26 s (bands at 70 k-points) on 4 vCPUs (AMD EPYC), summing to 55 s.", "Together these used 8.5 vCPU-minutes."]}}